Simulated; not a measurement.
{"formula": "Ra2Cu2NpS5", "space_group": "C2/m", "property": "Mössbauer parameters", "of": {"nucleus": "237Np"}, "method": {"name": "r²SCAN", "program": "dft", "known_error": "In our tests its isomer shifts missed 6 measured ones by 6 mm/s on average, of a range of 92."}, "notes": ["The parameters are for atoms at rest. They are calculated with harder PAW data than usual. Velocities are for the γ ray of 59.54 keV. The coupling is eQVzz, for the ground level's tabulated quadrupole moment Q of +3886 mb (Stone, IAEA, INDC(NDS)-0833, 2021).", "The isomer shift is against NpAl₂, from the density at the nucleus by a straight line that is fitted to the measured shifts of 6 sites. So few sites, of which only one is in a metal, make the known error itself unsure. The one of Np(VI) was missed by 16 mm/s when it was left out of the fit. We haven't compared this nucleus's calculated couplings with measured ones.", "Spin–orbit coupling is left out, which can move the gradients at and beside Np. In our tests it moved some heavy elements' by next to nothing, and Bi's in Bi₂Se₃ by over half.", "The gradients are those of the magnetic state, whose order, uneven filling of the orbitals or slight distortion can give a site a gradient or an asymmetry that the structure's symmetry forbids.", "The remaining notes are on the crystal's structure and ground state.", "Nearly all the compounds of Ra from which the hull is built are copies of like elements' compounds, so a missing competing phase is likelier than usual.", "A partly filled 5f shell has several states in r²SCAN, and a calculation can end in one that is up to 0.1 eV per atom above the lowest, with another gap and another ranking of the magnetic orders.", "The ground state's moments on neptunium are the spins alone, without the orbital moments that spin–orbit coupling brings. The real moments on neptunium, and their order, may be quite different, or they may vanish.", "r²SCAN puts the filled 5f levels of neptunium too high and the empty ones too low, so the real gap may be much wider than r²SCAN's.", "r²SCAN can choose the wrong magnetic order, or give one to a crystal that really has none."], "caution": "The crystal's structure or ground state is in some doubt; see the notes after the results.", "structure": {"cell": {"a": 13.986, "b": 4.117, "c": 9.415, "beta": 115.66}, "sites": [["Ra", "4i", 0.1786, 0, 0.699], ["Cu", "4i", 0.4506, 0, 0.7045], ["Np", "2a", 0, 0, 0], ["S", "2d", 0, 0.5, 0.5], ["S", "4i", 0.1375, 0, 0.3047], ["S", "4i", 0.3922, 0, 0.0638]], "relaxed_in": "r²SCAN", "starting_structure": "a guess, made by putting other elements into another crystal's structure, with its cell estimated from like compounds, by learned potentials and a fit to DFT's volumes"}, "values": {"sites": {"Np": {"isomer_shift_mm_per_s": 3, "quadrupole_coupling_mm_per_s": null}}}, "ground_state": {"method": "r²SCAN", "program": "dft", "energy_above_hull_meV_per_atom": 0, "magnetic_order": "antiferromagnetic", "kind_of_order_is_decided_in_this_method": false}, "notes_on_the_results": {"notes": ["At Np the calculation gives a quadrupole coupling eQVzz of +29.75 mm/s, from Vzz = +15.2 at 82° to its shortest bond (to S) and η = 0.51, with Vzz in 10²¹ V/m².", "No quadrupole coupling is given as a value, since the f shell may be partly filled, and this calculation can't be relied on for which of its orbitals are filled.", "No hyperfine field is given, since at Np it usually comes mostly from the 5f electrons' orbital moment, which needs spin–orbit coupling.", "The remaining notes are on the crystal's structure and ground state.", "The magnetic order is undecided, since the lowest states are too close to rank with confidence.", "The gap depends on the order: in r²SCAN and on the same k-points, another state, with a net moment of 3.0 μB per formula unit, has a gap that is 0.06 eV narrower."]}, "run_times": {"this_property": ["r²SCAN single point with electric field gradients (20 atoms, 96 k-points, spin-polarised, 800 eV cutoff): 4.8 min on 16 vCPUs (Intel Xeon)."]}}